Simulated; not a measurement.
{"series": "A free film of polar orthorhombic (Pca2₁) HfO2 with (001) faces, at its crystal's own lattice, with 1 × (F⁻ added on the polarisation's positive face and O replaced by F on its negative one) in the cell", "what_changes": "the thickness", "about": "These values are gathered from the members' own records, and the series may have further members that aren't given here. A pair of members is compared in the methods that have both. The methods disagree on it if two put it in opposite orders, each by more than any stated margin, and it's otherwise too close to tell if one is within that margin. Signs are counted likewise. A percentage is null where the mean size is within the margin. Agreement between methods doesn't show that they're right.", "quantities": [{"quantity": "the mean surface energy of its two faces, against free HF and H2O at 0 K, in J/m²", "methods_and_checks": ["Single points, in VASP unless another code is named, on r²SCAN+rVV10 structures that the learned potential PET-MAD searched, at 0 K with static nuclei. One-shot HSE06 is HSE06's energy and levels on r²SCAN+rVV10's orbitals, without self-consistency. It hasn't been checked against measurements. A search with twice the effort, from another seed, found a lower form, by over 0.02 J/m², in 3 of 34 films with an ending or moved ions that keep their phase. The largest gain was 0.09 J/m², or 8% of their mean surface energy. The records give the forms so found, but a film with no such start may have missed as much."], "members": [{"member": "2 layers", "note": "It has left its phase, as it was cut."}, {"member": "3 layers", "note": "The bare film that its change counts from is only metastable, 0.84 J/m² over one that has left the phase, in r²SCAN+rVV10.", "r²SCAN+rVV10": 1.354, "r²SCAN": 1.138, "PBEsol": 1.097, "LDA": 1.232, "one-shot HSE06": 1.063, "HSE06": 1.059}, {"member": "4 layers", "r²SCAN+rVV10": 1.358, "r²SCAN": 1.139, "PBEsol": 1.098, "LDA": 1.235, "one-shot HSE06": 1.062, "HSE06": 1.058}, {"member": "6 layers", "r²SCAN+rVV10": 1.374, "r²SCAN": 1.154, "PBEsol": 1.111, "LDA": 1.247, "one-shot HSE06": 1.079, "HSE06": 1.075}, {"member": "8 layers", "r²SCAN+rVV10": 1.378, "r²SCAN": 1.157, "PBEsol": 1.114, "LDA": 1.25, "one-shot HSE06": 1.084, "HSE06": 1.081}, {"member": "12 layers", "r²SCAN+rVV10": 1.384, "r²SCAN": 1.164, "PBEsol": 1.118, "LDA": 1.254, "one-shot HSE06": 1.095}], "agreement": {"margin": 0.02, "all methods": {"on_each_member's_sign": {"agree": 5, "disagree": 0}, "on_each_pair's_order": {"agree": 1, "disagree": 0, "too_close_to_tell": 9}}, "r²SCAN against r²SCAN+rVV10": {"on_each_member's_sign": {"agree": 5, "disagree": 0}, "on_each_pair's_order": {"agree": 2, "disagree": 0, "too_close_to_tell": 8}, "mean_difference": -0.219, "mean_absolute_difference_as_percent_of_the_mean_size": 16.0, "mean_absolute_difference_in_changes_between_members_as_percent_of_their_mean_size": null}, "PBEsol against r²SCAN+rVV10": {"on_each_member's_sign": {"agree": 5, "disagree": 0}, "on_each_pair's_order": {"agree": 1, "disagree": 0, "too_close_to_tell": 9}, "mean_difference": -0.262, "mean_absolute_difference_as_percent_of_the_mean_size": 19.1, "mean_absolute_difference_in_changes_between_members_as_percent_of_their_mean_size": null}, "LDA against r²SCAN+rVV10": {"on_each_member's_sign": {"agree": 5, "disagree": 0}, "on_each_pair's_order": {"agree": 1, "disagree": 0, "too_close_to_tell": 9}, "mean_difference": -0.126, "mean_absolute_difference_as_percent_of_the_mean_size": 9.2, "mean_absolute_difference_in_changes_between_members_as_percent_of_their_mean_size": null}, "one-shot HSE06 against r²SCAN+rVV10": {"on_each_member's_sign": {"agree": 5, "disagree": 0}, "on_each_pair's_order": {"agree": 3, "disagree": 0, "too_close_to_tell": 7}, "mean_difference": -0.293, "mean_absolute_difference_as_percent_of_the_mean_size": 21.4, "mean_absolute_difference_in_changes_between_members_as_percent_of_their_mean_size": null}, "HSE06 against r²SCAN+rVV10": {"on_each_member's_sign": {"agree": 4, "disagree": 0}, "on_each_pair's_order": {"agree": 1, "disagree": 0, "too_close_to_tell": 5}, "mean_difference": -0.298, "mean_absolute_difference_as_percent_of_the_mean_size": 21.8, "mean_absolute_difference_in_changes_between_members_as_percent_of_their_mean_size": null}}}, {"quantity": "the film's energy over the compound's usual crystal, against free HF and H2O at 0 K, in meV per cation", "methods_and_checks": ["Single points, in VASP unless another code is named, on r²SCAN+rVV10 structures that the learned potential PET-MAD searched, at 0 K with static nuclei. One-shot HSE06 is HSE06's energy and levels on r²SCAN+rVV10's orbitals, without self-consistency. It hasn't been checked against measurements. A search with twice the effort, from another seed, found a lower form, by over 0.02 J/m², in 3 of 34 films with an ending or moved ions that keep their phase. The largest gain was 0.09 J/m², or 8% of their mean surface energy. The records give the forms so found, but a film with no such start may have missed as much."], "members": [{"member": "2 layers", "note": "It has left its phase, as it was cut.", "r²SCAN+rVV10": 976.9, "r²SCAN": 814.1, "PBEsol": 766.6, "LDA": 883.6, "one-shot HSE06": 743.7, "HSE06": 740.8}, {"member": "3 layers", "note": "The bare film that its change counts from is only metastable, 0.84 J/m² over one that has left the phase, in r²SCAN+rVV10.", "r²SCAN+rVV10": 783.1, "r²SCAN": 682.2, "PBEsol": 657.8, "LDA": 720.2, "one-shot HSE06": 651.4, "HSE06": 649.9}, {"member": "4 layers", "r²SCAN+rVV10": 600.1, "r²SCAN": 527.2, "PBEsol": 508.9, "LDA": 553.3, "one-shot HSE06": 506.1, "HSE06": 505.1}, {"member": "6 layers", "r²SCAN+rVV10": 419.4, "r²SCAN": 376.1, "PBEsol": 362.8, "LDA": 388.6, "one-shot HSE06": 365.9, "HSE06": 365.5}, {"member": "8 layers", "r²SCAN+rVV10": 326.5, "r²SCAN": 298.2, "PBEsol": 287.6, "LDA": 304.2, "one-shot HSE06": 293.5, "HSE06": 293.4}, {"member": "12 layers", "r²SCAN+rVV10": 233.3, "r²SCAN": 220.4, "PBEsol": 212.3, "LDA": 219.4, "one-shot HSE06": 221.1}], "agreement": {"margin": 3.0, "all methods": {"on_each_member's_sign": {"agree": 6, "disagree": 0}, "on_each_pair's_order": {"agree": 15, "disagree": 0}}, "r²SCAN against r²SCAN+rVV10": {"on_each_member's_sign": {"agree": 6, "disagree": 0}, "on_each_pair's_order": {"agree": 15, "disagree": 0}, "mean_difference": -70.2, "mean_absolute_difference_as_percent_of_the_mean_size": 12.6, "mean_absolute_difference_in_changes_between_members_as_percent_of_their_mean_size": 18.9}, "PBEsol against r²SCAN+rVV10": {"on_each_member's_sign": {"agree": 6, "disagree": 0}, "on_each_pair's_order": {"agree": 15, "disagree": 0}, "mean_difference": -90.5, "mean_absolute_difference_as_percent_of_the_mean_size": 16.3, "mean_absolute_difference_in_changes_between_members_as_percent_of_their_mean_size": 23.5}, "LDA against r²SCAN+rVV10": {"on_each_member's_sign": {"agree": 6, "disagree": 0}, "on_each_pair's_order": {"agree": 15, "disagree": 0}, "mean_difference": -45.0, "mean_absolute_difference_as_percent_of_the_mean_size": 8.1, "mean_absolute_difference_in_changes_between_members_as_percent_of_their_mean_size": 10.2}, "one-shot HSE06 against r²SCAN+rVV10": {"on_each_member's_sign": {"agree": 6, "disagree": 0}, "on_each_pair's_order": {"agree": 15, "disagree": 0}, "mean_difference": -92.9, "mean_absolute_difference_as_percent_of_the_mean_size": 16.7, "mean_absolute_difference_in_changes_between_members_as_percent_of_their_mean_size": 27.4}, "HSE06 against r²SCAN+rVV10": {"on_each_member's_sign": {"agree": 5, "disagree": 0}, "on_each_pair's_order": {"agree": 10, "disagree": 0}, "mean_difference": -110.0, "mean_absolute_difference_as_percent_of_the_mean_size": 17.7, "mean_absolute_difference_in_changes_between_members_as_percent_of_their_mean_size": 29.2}}}, {"quantity": "the film's gap, in eV", "methods_and_checks": ["Single points, in VASP unless another code is named, on r²SCAN+rVV10 structures that the learned potential PET-MAD searched, at 0 K with static nuclei. One-shot HSE06 is HSE06's energy and levels on r²SCAN+rVV10's orbitals, without self-consistency. The crystals' ionisation energies in HSE06, one-shot or self-consistent, against 9 from photoemission on oxides and GaN: 7% off on average (our mark is 10%), and 3 are too large in size; the changes between them are 71% off (mark 50%), and 24 of 27 go the right way. This missed our marks. A search with twice the effort, from another seed, found a lower form, by over 0.02 J/m², in 3 of 34 films with an ending or moved ions that keep their phase. The largest gain was 0.09 J/m², or 8% of their mean surface energy. The records give the forms so found, but a film with no such start may have missed as much. One-shot gaps are wider than self-consistent ones by 10% in TiO2, 32% in CeO2, and within 5% of them in our other compounds that had both."], "members": [{"member": "2 layers", "note": "It has left its phase, as it was cut.", "r²SCAN+rVV10": 4.49, "one-shot HSE06": 5.69, "HSE06": 5.59}, {"member": "3 layers", "note": "The bare film that its change counts from is only metastable, 0.84 J/m² over one that has left the phase, in r²SCAN+rVV10.", "r²SCAN+rVV10": 3.71, "one-shot HSE06": 4.88, "HSE06": 4.75}, {"member": "4 layers", "r²SCAN+rVV10": 3.93, "one-shot HSE06": 5.11, "HSE06": 5.02}, {"member": "6 layers", "r²SCAN+rVV10": 4.0, "one-shot HSE06": 5.18, "HSE06": 5.14}, {"member": "8 layers", "r²SCAN+rVV10": 4.19, "one-shot HSE06": 5.38, "HSE06": 5.3}, {"member": "12 layers", "r²SCAN+rVV10": 4.15, "one-shot HSE06": 5.28}], "agreement": {"margin": 0.05, "all methods": {"on_each_member's_sign": {"agree": 6, "disagree": 0}, "on_each_pair's_order": {"agree": 14, "disagree": 0, "too_close_to_tell": 1}}, "one-shot HSE06 against r²SCAN+rVV10": {"on_each_member's_sign": {"agree": 6, "disagree": 0}, "on_each_pair's_order": {"agree": 14, "disagree": 0, "too_close_to_tell": 1}, "mean_difference": 1.17, "mean_absolute_difference_as_percent_of_the_mean_size": 28.8, "mean_absolute_difference_in_changes_between_members_as_percent_of_their_mean_size": 8.5}, "HSE06 against r²SCAN+rVV10": {"on_each_member's_sign": {"agree": 5, "disagree": 0}, "on_each_pair's_order": {"agree": 10, "disagree": 0}, "mean_difference": 1.1, "mean_absolute_difference_as_percent_of_the_mean_size": 27.0, "mean_absolute_difference_in_changes_between_members_as_percent_of_their_mean_size": 12.1}}}, {"quantity": "the crystal's ionisation energy through the film's faces, as their mean, in eV", "methods_and_checks": ["Single points, in VASP unless another code is named, on r²SCAN+rVV10 structures that the learned potential PET-MAD searched, at 0 K with static nuclei. One-shot HSE06 is HSE06's energy and levels on r²SCAN+rVV10's orbitals, without self-consistency. The crystals' ionisation energies in HSE06, one-shot or self-consistent, against 9 from photoemission on oxides and GaN: 7% off on average (our mark is 10%), and 3 are too large in size; the changes between them are 71% off (mark 50%), and 24 of 27 go the right way. This missed our marks. A search with twice the effort, from another seed, found a lower form, by over 0.02 J/m², in 3 of 34 films with an ending or moved ions that keep their phase. The largest gain was 0.09 J/m², or 8% of their mean surface energy. The records give the forms so found, but a film with no such start may have missed as much. One-shot gaps are wider than self-consistent ones by 10% in TiO2, 32% in CeO2, and within 5% of them in our other compounds that had both."], "members": [{"member": "2 layers", "note": "It has left its phase, as it was cut."}, {"member": "3 layers", "note": "The bare film that its change counts from is only metastable, 0.84 J/m² over one that has left the phase, in r²SCAN+rVV10.", "r²SCAN+rVV10": 7.59, "one-shot HSE06": 8.35, "HSE06": 8.34}, {"member": "4 layers", "r²SCAN+rVV10": 7.47, "one-shot HSE06": 8.23, "HSE06": 8.22}, {"member": "6 layers", "r²SCAN+rVV10": 7.27, "one-shot HSE06": 8.03, "HSE06": 8.01}, {"member": "8 layers", "r²SCAN+rVV10": 7.23, "one-shot HSE06": 7.99, "HSE06": 7.97}, {"member": "12 layers", "r²SCAN+rVV10": 7.19, "one-shot HSE06": 7.95}], "agreement": {"margin": 0.05, "all methods": {"on_each_member's_sign": {"agree": 5, "disagree": 0}, "on_each_pair's_order": {"agree": 8, "disagree": 0, "too_close_to_tell": 2}}, "one-shot HSE06 against r²SCAN+rVV10": {"on_each_member's_sign": {"agree": 5, "disagree": 0}, "on_each_pair's_order": {"agree": 8, "disagree": 0, "too_close_to_tell": 2}, "mean_difference": 0.76, "mean_absolute_difference_as_percent_of_the_mean_size": 10.3, "mean_absolute_difference_in_changes_between_members_as_percent_of_their_mean_size": 0.0}, "HSE06 against r²SCAN+rVV10": {"on_each_member's_sign": {"agree": 4, "disagree": 0}, "on_each_pair's_order": {"agree": 5, "disagree": 0, "too_close_to_tell": 1}, "mean_difference": 0.745, "mean_absolute_difference_as_percent_of_the_mean_size": 10.1, "mean_absolute_difference_in_changes_between_members_as_percent_of_their_mean_size": 3.1}}}, {"quantity": "the mean surface stress, in N/m", "methods_and_checks": ["Single points, in VASP unless another code is named, on r²SCAN+rVV10 structures that the learned potential PET-MAD searched, at 0 K with static nuclei. One-shot HSE06 is HSE06's energy and levels on r²SCAN+rVV10's orbitals, without self-consistency. It hasn't been checked against measurements. A search with twice the effort, from another seed, found a lower form, by over 0.02 J/m², in 3 of 34 films with an ending or moved ions that keep their phase. The largest gain was 0.09 J/m², or 8% of their mean surface energy. The records give the forms so found, but a film with no such start may have missed as much."], "members": [{"member": "2 layers", "note": "It has left its phase, as it was cut."}, {"member": "3 layers", "note": "The bare film that its change counts from is only metastable, 0.84 J/m² over one that has left the phase, in r²SCAN+rVV10.", "r²SCAN+rVV10": 0.58}, {"member": "4 layers", "r²SCAN+rVV10": 0.49}, {"member": "6 layers", "r²SCAN+rVV10": 0.67}, {"member": "8 layers", "r²SCAN+rVV10": 0.77}, {"member": "12 layers", "r²SCAN+rVV10": 0.93}]}, {"quantity": "the vacuum's level beside the polarisation's negative face, over that beside its positive one, in eV", "methods_and_checks": ["Single points, in VASP unless another code is named, on r²SCAN+rVV10 structures that the learned potential PET-MAD searched, at 0 K with static nuclei. One-shot HSE06 is HSE06's energy and levels on r²SCAN+rVV10's orbitals, without self-consistency. It hasn't been checked against measurements. A search with twice the effort, from another seed, found a lower form, by over 0.02 J/m², in 3 of 34 films with an ending or moved ions that keep their phase. The largest gain was 0.09 J/m², or 8% of their mean surface energy. The records give the forms so found, but a film with no such start may have missed as much."], "members": [{"member": "2 layers", "note": "It has left its phase, as it was cut.", "r²SCAN+rVV10": -0.99, "r²SCAN": -1.0, "PBEsol": -0.93, "LDA": -0.92}, {"member": "3 layers", "note": "The bare film that its change counts from is only metastable, 0.84 J/m² over one that has left the phase, in r²SCAN+rVV10.", "r²SCAN+rVV10": 1.37, "r²SCAN": 1.37, "PBEsol": 1.27, "LDA": 1.26}, {"member": "4 layers", "r²SCAN+rVV10": 1.09, "r²SCAN": 1.09, "PBEsol": 1.02, "LDA": 1.02}, {"member": "6 layers", "r²SCAN+rVV10": 0.99, "r²SCAN": 0.99, "PBEsol": 0.93, "LDA": 0.94}, {"member": "8 layers", "r²SCAN+rVV10": 0.79, "r²SCAN": 0.78, "PBEsol": 0.75, "LDA": 0.77}, {"member": "12 layers", "r²SCAN+rVV10": 0.41, "r²SCAN": 0.4, "PBEsol": 0.42, "LDA": 0.46}], "agreement": {"margin": 0.05, "all methods": {"on_each_member's_sign": {"agree": 6, "disagree": 0}, "on_each_pair's_order": {"agree": 15, "disagree": 0}}, "r²SCAN against r²SCAN+rVV10": {"on_each_member's_sign": {"agree": 6, "disagree": 0}, "on_each_pair's_order": {"agree": 15, "disagree": 0}, "mean_difference": -0.005, "mean_absolute_difference_as_percent_of_the_mean_size": 0.5, "mean_absolute_difference_in_changes_between_members_as_percent_of_their_mean_size": 0.6}, "PBEsol against r²SCAN+rVV10": {"on_each_member's_sign": {"agree": 6, "disagree": 0}, "on_each_pair's_order": {"agree": 15, "disagree": 0}, "mean_difference": -0.0333, "mean_absolute_difference_as_percent_of_the_mean_size": 6.0, "mean_absolute_difference_in_changes_between_members_as_percent_of_their_mean_size": 7.5}, "LDA against r²SCAN+rVV10": {"on_each_member's_sign": {"agree": 6, "disagree": 0}, "on_each_pair's_order": {"agree": 15, "disagree": 0}, "mean_difference": -0.0217, "mean_absolute_difference_as_percent_of_the_mean_size": 6.6, "mean_absolute_difference_in_changes_between_members_as_percent_of_their_mean_size": 9.2}}}, {"quantity": "the polar shift in the film's middle, as a percentage of the crystal's", "methods_and_checks": ["Single points, in VASP unless another code is named, on r²SCAN+rVV10 structures that the learned potential PET-MAD searched, at 0 K with static nuclei. One-shot HSE06 is HSE06's energy and levels on r²SCAN+rVV10's orbitals, without self-consistency. It hasn't been checked against measurements. A search with twice the effort, from another seed, found a lower form, by over 0.02 J/m², in 3 of 34 films with an ending or moved ions that keep their phase. The largest gain was 0.09 J/m², or 8% of their mean surface energy. The records give the forms so found, but a film with no such start may have missed as much."], "members": [{"member": "2 layers", "note": "It has left its phase, as it was cut."}, {"member": "3 layers", "note": "The bare film that its change counts from is only metastable, 0.84 J/m² over one that has left the phase, in r²SCAN+rVV10.", "r²SCAN+rVV10": 119.0}, {"member": "4 layers", "r²SCAN+rVV10": 115.0}, {"member": "6 layers", "r²SCAN+rVV10": 111.0}, {"member": "8 layers", "r²SCAN+rVV10": 110.0}, {"member": "12 layers", "r²SCAN+rVV10": 109.0}]}]}